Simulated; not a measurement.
{"formula": "Cu2HgSnTe2S2", "space_group": "Fmm2", "property": "Seebeck coefficient against doping and temperature", "of": {"carriers": "holes"}, "method": {"name": "Boltzmann equation at a constant relaxation time, on HSE06's bands with spin–orbit coupling, as our own script fitted them to its levels and r²SCAN's", "program": "The DFT code and BoltzTraP2 26.3.1", "known_error": "In our tests on five undoped semimetals at 300 K, it had the wrong sign in two, and missed the measured coefficients by 8 to 79 μV/K, while it gave another, Fe₂VAl, a false gap of about 1 eV. In later tests with the DFT code on ScAs and WSi₂, whose bands overlap by over 1 eV, it had the right signs, and missed their small coefficients by up to 7 μV/K. Our only test on a doped crystal whose bands overlap by over 0.1 eV in r²SCAN was Cu₃SbSe₄, which is really a semiconductor, and there it missed measured coefficients by up to 370 μV/K."}, "notes": ["BoltzTraP2 interpolated the bands from 292 k-points that symmetry leaves distinct, and misses further points near the edges by about 2 meV.", "The undoped values hang on the gap, and the coefficient above all on the assumption that electrons and holes have the same relaxation time. At 300 K they hold only for a perfect crystal, since a real one's defects can outnumber so few carriers.", "Each mass is that of one parabolic band with as many holes and the same conductivity or Seebeck coefficient. Those are of the holes alone, and count the undoped crystal's own among them.", "The values without an axis are for grains of all orientations side by side.", "While one sign of carrier conducts, the coefficient depends on how the relaxation time changes with energy, and not on its length. The second set of values has scattering in proportion to the density of states, which in doped crystals missed measurements by more, nearly always falling short, and sometimes had the wrong sign.", "Doping only moves the Fermi level in the static crystal's bands, which is crude at 10²¹ per cm³. Phonon drag and polarons are left out, and whether the crystal can be so doped or so heated isn't calculated.", "The remaining notes are on the crystal's structure and ground state.", "r²SCAN+rVV10 puts Cu's and Ag's filled d levels too high, so such a compound's gap is typically 0.6 to 1.1 eV too narrow, and can close."], "caution": "Some of these results are doubtful; see the notes after them.", "structure": {"cell": {"a": 8.352, "b": 8.325, "c": 11.6}, "sites": [["Cu", "8b", 0.25, 0.25, 0], ["Hg", "4a", 0, 0, 0.2145], ["Sn", "4a", 0, 0, 0.7156], ["Te", "8d", 0.2477, 0, 0.8709], ["S", "8c", 0, 0.2385, 0.5868]], "relaxed_in": "r²SCAN+rVV10", "starting_structure": "a calculated one from the Open Quantum Materials Database"}, "values": {"net_doping_per_cm3": [1e+18, 1e+19, 1e+20, 1e+21], "seebeck_coefficient_microvolt_per_K": {"300 K": [377, 208, 96, 51], "600 K": [-37, 293, 185, 90], "900 K": [-86, 74, 245, 121]}, "seebeck_coefficient_with_scattering_by_density_of_states_microvolt_per_K": {"300 K": [262, 111, 26, -1], "600 K": [-201, 93, 76, 19], "900 K": [-177, -149, 82, 38]}, "seebeck_coefficient_by_axis_microvolt_per_K": {"a": {"300 K": [351, 191, 73, 54], "600 K": [-225, 187, 169, 104], "900 K": [-208, -125, 226, 151]}, "b": {"300 K": [378, 207, 100, 54], "600 K": [101, 318, 189, 93], "900 K": [21, 184, 253, 120]}, "c": {"300 K": [394, 225, 97, 38], "600 K": [-81, 290, 183, 74], "900 K": [-130, 21, 233, 105]}}, "conductivity_over_relaxation_time_1e18_per_ohm_m_s": {"300 K": [0.069, 0.62, 4.8, 40], "600 K": [0.26, 0.55, 4.5, 38], "900 K": [1.2, 1.1, 4.3, 36]}, "conductivity_over_relaxation_time_by_axis_1e18_per_ohm_m_s": {"a": {"300 K": [0.032, 0.28, 1.6, 13], "600 K": [0.22, 0.23, 1.5, 12], "900 K": [1.0, 0.73, 1.5, 13]}, "b": {"300 K": [0.13, 1.2, 9.2, 80], "600 K": [0.36, 1.0, 8.9, 78], "900 K": [1.6, 1.7, 8.5, 73]}, "c": {"300 K": [0.042, 0.39, 3.4, 26], "600 K": [0.2, 0.38, 3.2, 24], "900 K": [0.95, 0.83, 2.9, 22]}}, "undoped_seebeck_coefficient_microvolt_per_K": {"300 K": -215, "600 K": -137, "900 K": -101}, "undoped_seebeck_coefficient_with_scattering_by_density_of_states_microvolt_per_K": {"300 K": -346, "600 K": -222, "900 K": -177}, "undoped_seebeck_coefficient_by_axis_microvolt_per_K": {"a": {"300 K": -404, "600 K": -263, "900 K": -212}, "b": {"300 K": -10, "600 K": -16, "900 K": 1}, "c": {"300 K": -263, "600 K": -176, "900 K": -143}}, "undoped_conductivity_over_relaxation_time_1e18_per_ohm_m_s": {"300 K": 0.0098, "600 K": 0.29, "900 K": 1.2}, "undoped_conductivity_over_relaxation_time_by_axis_1e18_per_ohm_m_s": {"a": {"300 K": 0.011, "600 K": 0.27, "900 K": 1.1}, "b": {"300 K": 0.012, "600 K": 0.36, "900 K": 1.6}, "c": {"300 K": 0.0067, "600 K": 0.22, "900 K": 0.99}}, "undoped_carriers_of_each_sign_per_cm3": {"300 K": 3.9e+16, "600 K": 1.5e+18, "900 K": 7.1e+18}, "fermi_level_below_the_valence_band_top_eV": {"300 K": [-0.04, 0.02, 0.14, 0.37], "600 K": [-0.13, -0.04, 0.1, 0.35], "900 K": [-0.17, -0.12, 0.05, 0.32]}, "conductivity_mass_in_electron_masses": {"300 K": [0.41, 0.45, 0.59, 0.71], "600 K": [0.54, 0.55, 0.62, 0.74], "900 K": [0.63, 0.63, 0.67, 0.79]}, "seebeck_mass_in_electron_masses": {"300 K": [0.42, 0.48, 0.74, 1.7], "600 K": [0.69, 0.71, 0.91, 1.6], "900 K": [0.98, 0.99, 1.1, 1.5]}, "highest_power_factor_over_relaxation_time_1e10_W_per_m_K2_s": {"300 K": 10, "600 K": 31, "900 K": 52}, "doping_at_that_power_factor_per_cm3": {"300 K": 1e+21, "600 K": 1e+21, "900 K": 1e+21}, "seebeck_coefficient_at_that_power_factor_microvolt_per_K": {"300 K": 51, "600 K": 90, "900 K": 123}, "with_a_coefficient_of_at_least_100_microvolt_per_K": {"highest_power_factor_over_relaxation_time_1e10_W_per_m_K2_s": {"300 K": 4.2, "600 K": 30}, "doping_at_that_power_factor_per_cm3": {"300 K": 9e+19, "600 K": 8e+20}, "seebeck_coefficient_at_that_power_factor_microvolt_per_K": {"300 K": 101, "600 K": 100}}, "gap_of_these_bands_eV": 0.23}, "ground_state": {"method": "r²SCAN+rVV10", "program": "dft", "energy_above_hull_meV_per_atom": 78, "magnetic_order": "none"}, "notes_on_the_results": {"notes": ["The bands are r²SCAN's, corrected by a fit to HSE06's own levels at 56 k-points. Near the edges the fit misses a point that is left out of it by about 15 meV, on average.", "The bands have a gap of 0.23 eV, against an overlap of 0.21 eV in r²SCAN with spin–orbit coupling. HSE06 was made self-consistent on a thin k-mesh, which can widen a narrow gap by about 0.05 eV.", "Within 0.3 eV of their top, the valence bands have maxima at a point near k = (0.06, 0, 0) (one valley, in one spin–orbit branch) and at a point near k = (0.06, 0, 0) (2 valleys, in one spin–orbit branch, 0.27 eV lower). Here k is in the reciprocal axes of the conventional cell. Near the valence band's top the fit misses one of HSE06's own levels by 27 meV, so a valley there may be only the fit's, and the holes' masses and coefficients may be well off. Valleys with a barrier of under 15 meV between them count as one. Where the coupling parts the spins, a valley that is named for a point may lie beside it.", "If the real crystal has a gap, even HSE06 may leave it too narrow or closed, since the structure was relaxed without one, which can move the bonds that set it.", "The undoped crystal's own electrons and holes change the coefficient by 10 μV/K or more up to 10¹⁹ per cm³ at 600 K and up to 10²⁰ at 900 K, and the second set's often at heavier doping and lower temperature too. Those values, of which some even have their sign reversed, hang on the gap, and on giving electrons and holes the same relaxation time.", "The highest power factor is sought among the dopings of 10¹⁷ to 10²¹ per cm³ that give the coefficient the carriers' own sign, and leave the Fermi level within 0.5 eV of the gap. At 300 and 600 K it is still rising at one of those limits. At 300 and 600 K its coefficient is under 100 μV/K in size, so the carriers' own conduction of heat would leave a poor thermoelectric."]}, "run_times": {"this_property": ["r²SCAN single point, 2 runs (8 atoms): 9 s (4×4×4 k-mesh) and 19 s (432 k-points) on 4 vCPUs (AMD EPYC).", "r²SCAN single point with band energies, 2 runs (8 atoms, 245 k-points): 23 s (bands at 183 k-points) and 42 s (bands at 602 k-points) on 16 vCPUs (AMD EPYC).", "r²SCAN single point with band energies (8 atoms, 245 k-points, bands at 11 k-points): 22 s on 4 vCPUs (AMD EPYC).", "r²SCAN+SOC single point with band energies, 7 runs (8 atoms, 245 k-points): from 23 s (bands at 7 k-points) to 49 s (bands at 126 k-points) on 16 vCPUs (AMD EPYC), summing to 4.4 min.", "Gaussian-process model of a hybrid's correction to the bands, 4 runs: 2 to 3 s each on 4 vCPUs, summing to 9 s.", "HSE06+SOC single point with band energies, 3 runs (8 atoms, 16 k-points, light settings): from 2.1 min (bands at 15 k-points) to 2.4 min (bands at 19 k-points) on 16 vCPUs (AMD EPYC), summing to 6.7 min.", "BoltzTraP2, band interpolation and Boltzmann transport (8 atoms, 8 bands, 292 irreducible k-points): 10 s on 4 vCPUs (Intel Xeon).", "BoltzTraP2, band interpolation and search for valleys (8 atoms, 8 bands, 292 irreducible k-points): 10 s on 4 vCPUs (Intel Xeon).", "Together these used 3.3 vCPU-hours."]}}